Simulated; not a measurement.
{"formula": "VNi4Ge", "space_group": "C2/m", "property": "plasma frequency and Fermi velocity", "method": {"name": "r²SCAN", "program": "The DFT code and BoltzTraP2 26.3.1", "known_error": "In our tests on 28 metals, its plasma frequencies missed the measured ones by 13% in the median and were mostly too high, most of all in the magnets Fe and FeSn, at 1.7 and 2.6 times the measured."}, "notes": ["BoltzTraP2 interpolated the bands from 1192 irreducible k-points. The sums over the Fermi surface are at 300 K, without spin–orbit coupling. The plasma frequency is Drude's, unscreened. All electrons are taken to have one mean free path λ, which isn't calculated. Correlations that make electrons heavier are left out.", "These are the figures of the magnetic order that is given, and can change much with that order."], "caution": "The crystal's structure or ground state is in some doubt; see the notes after the results.", "structure": {"cell": {"a": 4.247, "b": 7.696, "c": 4.247, "beta": 103.82}, "sites": [["V", "2a", 0, 0, 0], ["Ni", "4g", 0, 0.3344, 0], ["Ni", "4h", 0, 0.1637, 0.5], ["Ge", "2d", 0, 0.5, 0.5]], "relaxed_in": "r²SCAN", "starting_structure": "a calculated one from the Alexandria database"}, "values": {"plasma_frequency_eV": 2.73, "rms_fermi_velocity_1e5_m_per_s": 2.3, "resistivity_times_mean_free_path_1e-16_ohm_m2": 16.9, "lowest_plasma_frequency_eV": 2.36, "highest_plasma_frequency_eV": 3.24, "resistivity_times_mean_free_path_along_best_axis_1e-16_ohm_m2": 12.3, "resistivity_times_mean_free_path_along_worst_axis_1e-16_ohm_m2": 23.7}, "ground_state": {"method": "r²SCAN", "program": "dft", "energy_above_hull_meV_per_atom": 38, "magnetic_order": "antiferromagnetic", "kind_of_order_is_decided_in_this_method": false}, "notes_on_the_results": {"notes": ["The plasma frequency is 3.24 eV at 5° from [10−1], 2.52 at 5° from [101] and 2.36 along b, with a root mean square of 2.73. On their own k-mesh, these sums have 0.61 states per eV and atom at the Fermi level.", "The resistivity times λ is 12.3 × 10⁻¹⁶ Ω m² at 7° from [10−1], 18.6 at 7° from [101] and 23.7 along b, with a harmonic mean of 16.9.", "The remaining notes are on the crystal's structure and ground state.", "The magnetic order is undecided, since the lowest states are too close to rank with confidence. DFT often gives a metal weak moments that the real one lacks, so this one's may not be real."]}, "run_times": {"this_property": ["r²SCAN single point with band energies, 8 runs (12 atoms, 720 k-points, spin-polarised): from 30 s (bands at 398 k-points) to 43 s (bands at 397 k-points) on 16 vCPUs (AMD EPYC), summing to 4.8 min.", "BoltzTraP2, band interpolation and Boltzmann transport, 3 runs (12 atoms, 14 bands): from 7 s (178 irreducible k-points) to 10 s (1,192 irreducible k-points) on 4 vCPUs (AMD EPYC), summing to 24 s.", "Together these used 79 vCPU-minutes."]}}